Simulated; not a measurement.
{"formula": "Ti3PtGa2", "space_group": "P4/mmm", "property": "surface energy and work function", "of": {"face": "(1 0 3)", "termination": "Ti3PtGa2, with Ti3PtGa2 at 2.28 Å beneath it as cut"}, "method": {"name": "r²SCAN on a slab", "program": "dft"}, "notes": ["The slab is bare and stoichiometric. A learned potential (PET-OMat) chose its cut and starting positions, from which r²SCAN relaxed it.", "The values leave out spin–orbit coupling.", "The remaining notes are on the crystal's structure and ground state.", "r²SCAN can give a metal moments that are too large, or that the real one lacks, and can choose the wrong order."], "caution": "Some of these results are doubtful; see the notes after them.", "structure": {"cell": {"a": 2.81, "c": 11.774}, "sites": [["Ti", "1a", 0, 0, 0], ["Ti", "2g", 0, 0, 0.336], ["Pt", "1d", 0.5, 0.5, 0.5], ["Ga", "2h", 0.5, 0.5, 0.1673]], "relaxed_in": "r²SCAN", "starting_structure": "a calculated one from the Alexandria database", "slab": {"atoms": 60, "thickness_A": 11.4, "surface_cell": {"a": 2.81, "b": 28.96, "gamma": 90.0}}}, "values": {"surface_energy_J_per_m2": null, "work_function_eV": null}, "ground_state": {"method": "r²SCAN", "program": "dft", "energy_above_hull_meV_per_atom": 19, "magnetic_order": "antiferromagnetic"}, "notes_on_the_results": {"notes": ["The slab, or the cell that it's set against, may not have kept the crystal's state of spins and orbitals. So its figures are unreliable, and none is given as a value.", "The cut breaks 19.7 Ti–Ga (2.80 to 2.81 Å), 9.8 Ti–Pt (2.77 Å), 7.4 Ti–Ti (2.81 Å), 4.9 Ga–Ga (2.81 Å) and 2.5 Pt–Pt (2.81 Å) bonds per nm², for the two new faces together."], "on_the_method": {"known_error": "None applies, since it gives no value."}}, "run_times": {"this_property": ["The learned potential PET-OMat, first guess at the structure, which DFT may not use (12 atoms): 9 s on 4 vCPUs (Intel Xeon).", "The learned potential PET-OMat, screening and relaxations of candidate slabs, 3 runs (at most 96 atoms): from 40 s (1 face) to 3.2 min (12 faces) on 16 vCPUs, summing to 4.8 min.", "r²SCAN relaxation in a fixed cell, 6 runs (spin-polarised, cell with vacuum): from 37 s (12 atoms, 169 k-points, 4 steps) to 12 min (60 atoms, 26 k-points, 6 steps) on 16 vCPUs, summing to 33 min.", "r²SCAN single point, 9 runs (spin-polarised): from 16 s (12 atoms, 1,200 k-points) to 12 min (48 atoms, 60 k-points, cell with vacuum) on 16 vCPUs, summing to 42 min.", "Together these used 21 vCPU-hours.", "These runs were for 6 cuts of its faces together."]}}